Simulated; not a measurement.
{"formula": "Nb3NiB7", "space_group": "Cmcm", "property": "relaxed structure and formation energy", "method": {"name": "r²SCAN", "program": "dft", "known_error": "On alloys and other crystals with few anions or none in our tests, it missed measured formation enthalpies by 0.05 eV per atom and volumes by 1.5% on average. Its competing phases and elements may have used any of our builds. Put on one zero, their energies agreed within 0.13 meV per atom in nine of ten, but about one magnetic run in fifty ended in another state."}, "notes": ["A learned potential took the relaxation's first steps, and DFT finished it. No distortion of lower symmetry was looked for, except any that an order of spins or orbitals brings, so the crystal may be unstable against one.", "The hull is built from a list of measured and predicted phases of these elements, in the same method. Most of those were relaxed by a learned potential and then loosely by DFT, which in a few left the potential's cell as it was.", "In our tests the cohesive energies of 22 transition metals missed by 0.4 eV per atom on average, and a compound carries its elements' errors in proportion.", "The states at the Fermi level are averaged over about 0.1 eV.", "A label such as Nb1 counts that element's sites, in the structure's order.", "The formation energy is relative to bcc Nb, ferromagnetic fcc Ni and α-rhombohedral B.", "Our list of phases has no other structure of this formula, so none was compared."], "structure": {"cell": {"a": 3.191, "b": 14.401, "c": 8.739}, "sites": [["Nb", "4c", 0, 0.2472, 0.25], ["Nb", "8f", 0, 0.1072, 0.5539], ["Ni", "4c", 0, 0.0489, 0.25], ["B", "4c", 0, 0.4306, 0.25], ["B", "8f", 0, 0.2723, 0.5321], ["B", "8f", 0, 0.367, 0.6506], ["B", "8f", 0, 0.4854, 0.5936]], "relaxed_in": "r²SCAN", "before_relaxation": {"source": "a calculated one from the Alexandria database", "space_group": "Cmcm", "cell": {"a": 3.209, "b": 14.489, "c": 8.782}, "sites": [["Nb", "4c", 0, 0.247, 0.25], ["Nb", "8f", 0, 0.1072, 0.5539], ["Ni", "4c", 0, 0.0479, 0.25], ["B", "4c", 0, 0.4306, 0.25], ["B", "8f", 0, 0.2725, 0.5317], ["B", "8f", 0, 0.3672, 0.6506], ["B", "8f", 0, 0.4856, 0.5938]]}}, "values": {"formation_energy_eV_per_atom": -0.598, "energy_above_hull_meV_per_atom": 95, "cohesive_energy_eV_per_atom": 6.71, "band_gap_eV": 0.0, "states_at_fermi_level_per_eV_per_atom": 0.33, "unenhanced_sommerfeld_coefficient_mJ_per_K2_per_mol_of_atoms": 0.79, "density_g_per_cm3": 6.83, "volume_Å3_per_atom": 9.13, "magnetic_order": "none", "dimensions_of_bonding": 3, "is_polar": false, "nearest_neighbours_Å": {"B–B": 1.69, "Ni–B": 2.16, "Nb–B": 2.39}, "neighbours": {"Nb1": "11 B at 2.45 to 2.64 Å, 1 Ni at 2.86 Å and 8 Nb (4 at 3.14, 2 at 3.19 and 2 at 3.34 Å)", "Nb2": "11 B at 2.39 to 2.47 Å, 2 Ni at 2.79 and 2.83 Å and 7 Nb at 3.14 to 3.43 Å", "Ni": "10 B (4 at 2.16, 4 at 2.18 and 2 at 2.33 Å) and 5 Nb (2 at 2.79, 2 at 2.83 and 1 at 2.86 Å)", "B1": "2 B at 1.83 Å (97° apart), 2 Ni at 2.33 Å and 5 Nb (4 at 2.40 and 1 at 2.64 Å)", "B2": "3 B (1 at 1.71 and 2 at 1.81 Å) and 6 Nb at 2.39 to 2.50 Å", "B3 and B4": "3 B at 1.69 to 1.83 Å, 2 Ni at 2.16 to 2.18 Å and 4 Nb at 2.40 to 2.45 Å"}, "shortest_distances_of_other_pairs_Å": {"Ni–Ni": 3.19}, "lowest_mixture_of_other_formulas": [{"formula": "Nb5B12", "space_group": "R-3m", "share_of_atoms": 0.672, "formation_energy_eV_per_atom": -0.719, "structure_is_from": "our own calculations"}, {"formula": "NbNiB2", "space_group": "Pnma", "share_of_atoms": 0.3, "formation_energy_eV_per_atom": -0.671, "structure_is_from": "the Materials Project"}, {"formula": "Ni4B3", "space_group": "Pnma", "share_of_atoms": 0.028, "formation_energy_eV_per_atom": -0.283, "structure_is_from": "the Materials Project"}], "energy_above_that_mixture_meV_per_atom": 95}, "notes_on_the_results": {"notes": ["No lower state came from starting with parallel or opposed spins."]}, "run_times": {"relaxation_and_ground_state": ["The learned potential PET-OMat, first guess at the structure, which DFT may not use (22 atoms): 11 s on 4 vCPUs (AMD EPYC).", "r²SCAN single point, 2 runs (22 atoms): 9 s (192 k-points, light settings) and 12 s (81 k-points, spin-polarised) on 4 vCPUs (AMD EPYC).", "r²SCAN single point, 9 runs: from 7 s (22 atoms, 192 k-points, spin-polarised, light settings) to 33 s (44 atoms, 96 k-points, spin-polarised, light settings) on 16 vCPUs, summing to 2.7 min.", "r²SCAN relaxation, 2 runs (22 atoms): 14 s (240 k-points, 5 steps) and 49 s (540 k-points, 6 steps) on 16 vCPUs (Intel Xeon).", "r²SCAN single point with band energies (22 atoms, 240 k-points, bands at 217 k-points): 11 s on 16 vCPUs (AMD EPYC).", "Together these used 65 vCPU-minutes."]}}